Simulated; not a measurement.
{"formula": "MnHfSb2O8", "space_group": "Cmmm", "property": "effective masses", "method": {"name": "r²SCAN+U without spin–orbit coupling or phonons, as the bare bands' conductivity masses, averaged over each edge's carriers at 300 K", "program": "The DFT code and BoltzTraP2 26.3.1"}, "notes": ["A carrier's mass is the harmonic mean over directions.", "The distance to the next band is the least at one k-point, among the states within 0.1 eV of the edge.", "The moments are held in their order, which a real crystal may have lost at 300 K. Another order, even of nearly the same energy, can halve or double a heavy mass.", "Values are capped at 50 mₑ. A heavier mass is only rough, and the interpolation's noise can make it far too light.", "These masses can depend strongly on the U, and with the same U two codes differed by a quarter in one of our tests. Real carriers in such a crystal may hop as small polarons, which are left out.", "The remaining notes are on the crystal's structure and ground state.", "In our tests on oxides of divalent Mn or Ni, the gap in r²SCAN with a U was mostly too narrow, by up to 1.8 eV.", "r²SCAN+U can choose the wrong magnetic order, or give one to a crystal that really has none."], "caution": "Some of these results are doubtful; see the notes after them.", "structure": {"cell": {"a": 6.668, "b": 6.902, "c": 6.286}, "sites": [["Mn", "2a", 0, 0, 0], ["Hf", "2d", 0, 0, 0.5], ["Sb", "4l", 0, 0.5, 0.2463], ["O", "4i", 0, 0.3145, 0], ["O", "4j", 0, 0.3108, 0.5], ["O", "8o", 0.2084, 0, 0.261]], "relaxed_in": "r²SCAN+U (U = 1.7 eV on Mn)", "starting_structure": "a calculated one from the Alexandria database"}, "values": {"electron_mass_mₑ": 0.38, "electron_masses_by_direction_mₑ": {"along a": 0.32, "along c": 0.33, "along b": 0.56}, "electron_density_of_states_mass_mₑ": 0.38, "effective_density_of_conduction_states_at_300_K_per_cm3": 5.9e+18, "distance_to_the_next_conduction_band_of_its_spin_eV": 2.07, "hole_mass_mₑ": 8.5, "hole_masses_by_direction_mₑ": {"along a": 5.6, "along c": 6.3, "along b": "over 50"}, "hole_density_of_states_mass_mₑ": 8.9, "effective_density_of_valence_states_at_300_K_per_cm3": 6.7e+20, "distance_to_the_next_valence_band_of_its_spin_eV": 0.12}, "ground_state": {"method": "r²SCAN+U", "program": "dft", "energy_above_hull_meV_per_atom": 29, "magnetic_order": "antiferromagnetic"}, "notes_on_the_results": {"notes": ["Holes: 5.58 mₑ along a, 6.29 along c and 78 along b, with a harmonic mean of 8.55. Their density-of-states mass, with all bands and valleys, is 8.94 mₑ. At the edge's own wavevector, the next band of its spin lies 0.29 eV lower. Among the states within 0.1 eV of the edge, that vertical distance falls to about 0.12 eV.", "The gap of these bands, 0.88 eV, is well under HSE06's, 1.75, so their edges may be other states than the real ones, or have other shapes.", "The magnetic cell is twice as large as the crystal's primitive cell. That folds the bands, so the next band can be the same one, brought from another wavevector."], "on_the_method": {"known_error": "We have no test on magnets or on bands as narrow as its holes', whose masses depend strongly on the functional and the U, and whose real carriers often hop as small polarons."}}, "run_times": {"this_property": ["r²SCAN+U single point with band energies, 6 runs (24 atoms, 128 k-points, spin-polarised): from 30 s (bands at 67 k-points) to 82 s (bands at 302 k-points) on 16 vCPUs (AMD EPYC), summing to 5.5 min.", "BoltzTraP2, band interpolation and Boltzmann transport (24 atoms, 6 bands, 529 irreducible k-points): 34 s on 4 vCPUs (AMD EPYC).", "Together these used 90 vCPU-minutes."]}}